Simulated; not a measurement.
{"formula": "FeRh5Zn4", "space_group": "P4/mmm", "property": "magnetic ground state among collinear orders", "method": {"name": "r²SCAN", "program": "dft", "known_error": "On metals of V to Ni other than oxides and halides in our tests, it told rightly whether a magnet has a net moment or is an antiferromagnet in 82 of 96, made strong magnets' net moments 14% too large on average, and gave moments to 13 of 22 that have no magnetic order. Its competing phases and elements may have used any of our builds. Put on one zero, their energies agreed within 0.13 meV per atom in nine of ten, but about one magnetic run in fifty ended in another state."}, "notes": ["The moments are spins alone, and a site's is that within a sphere whose radius is about 0.4 of its atom's shortest bond.", "A label such as Rh1 counts that element's sites, in the structure's order.", "The polarisation is averaged over about 0.1 eV.", "Moments that are too large can reverse the polarisation's sign, as they do in iron.", "r²SCAN puts the magnetic metals Cr, Fe and Co too low in energy beside many of their compounds, so one that has been made can seem unstable, most of all where that element is among its competing phases.", "In our tests r²SCAN made most magnetic metals' net moments too large, a few by over half. A weak moment can be several times too large, and even a large one may not be real."], "caution": "Some of these results are doubtful; see the notes after them.", "values": {"magnetic_order": "ferromagnetic", "kind_of_order_is_decided_in_this_method": true, "net_moment_μB_per_formula_unit": 4.71, "magnetisation_T": 0.41, "site_moments_μB": {"Fe": 3.45, "Rh1": -0.08, "Rh2": 0.7, "Rh3": 0.06}, "spin_polarisation_at_fermi_level_percent": 1, "list_of_orders": [{"order": "parallel spins", "energy_meV_per_magnetic_atom": 0}, {"order": "spins opposed in none of the Fe–Fe pairs at 2.99 Å, none at 4.23 Å and half at 14.85 Å", "energy_meV_per_magnetic_atom": 9.0}, {"order": "spins opposed in none of the Fe–Fe pairs at 2.99 Å, none at 4.23 Å and all at 14.85 Å", "energy_meV_per_magnetic_atom": 14.0}, {"order": "spins opposed in half of the Fe–Fe pairs at 2.99 Å, half at 4.23 Å and none at 14.85 Å", "energy_meV_per_magnetic_atom": 163}, {"order": "spins opposed in all of the Fe–Fe pairs at 2.99 Å, none at 4.23 Å and none at 14.85 Å", "energy_meV_per_magnetic_atom": 208}]}, "structure": {"cell": {"a": 2.994, "c": 14.848}, "sites": [["Fe", "1a", 0, 0, 0], ["Rh", "1d", 0.5, 0.5, 0.5], ["Rh", "2h", 0.5, 0.5, 0.0979], ["Rh", "2h", 0.5, 0.5, 0.2992], ["Zn", "2g", 0, 0, 0.2007], ["Zn", "2g", 0, 0, 0.4]], "relaxed_in": "r²SCAN", "starting_structure": "a calculated one from the Alexandria database"}, "ground_state": {"method": "r²SCAN", "program": "dft", "energy_above_hull_meV_per_atom": 1}, "notes_on_the_results": {"notes": ["By their coarse meshes of k-points, the list's energies can be several meV off.", "This is the lowest state found from ten collinear starts. The list's distances and energies, per Fe, are from rougher runs with fewer k-points, on the structure relaxed from parallel spins. With the full k-points, and relaxed only where that promised a gain, the best other state of short period (spins opposed in none of the pairs at 2.99 Å, none at 4.23 Å and all at 14.85 Å) lies 18.4 meV per Fe higher. An order that turns over less often, as with two layers up and two down, or unevenly, as with one spin in four, lies closer to parallel spins, at +9.0 meV per Fe with the full k-points, but isn't counted as the best other state. The list leaves out further states, from +205 up."]}}